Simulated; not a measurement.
{"material": "amorphous Si₀.₈Ga₀.₂O₁.₉ on GaP", "family": "amorphous insulators on silicon, germanium and other cubic channels", "design": {"channel": "GaP", "host": "Si", "guest": "Ga", "share": 0.2, "nitrogen": 0}, "what": "one periodic stack of amorphous Si₀.₈Ga₀.₂O₁.₉ and GaP(001), with two interfaces", "formula": "Ga58O107P40Si40", "method": "A stack is periodic, with two abrupt interfaces on GaP(001), and has no native oxide, interlayer, hydrogen or fixed charge. Both of the channel's faces end in Ga. The insulator has just enough extra anions to take the electrons of the faces' cut bonds. The insulator was melted and quenched between the faces by the learned potential PET-MAD, with every mass set to 25 u, under restraints that keep the channel whole, its back bonds free of anions, the anions apart and the film unpolarised. Then r²SCAN relaxed it for up to about eight steps at one k-point, with the channel's inner planes held, and lined up the two sides by the potentials at their atoms. The insulator's edges are medians over 6 cells of the glass alone, which PET-MAD quenched and r²SCAN relaxed. They are from PBE0 with 1/ε∞ of exact exchange, in one snapshot of PET-MAD's zero-point and 300 K vibrations. The channel's edges are HSE06's at r²SCAN's lattice, with the valence edge raised as spin–orbit coupling raises r²SCAN's. The code is our DFT code, but for the channel's lattice and spin–orbit shift and the glass's ε∞, which are VASP's.", "check_against_measurements": {"summary": "This method failed its check, against internal photoemission from one group on 12 channels and photoemission from seven groups on silicon. Between channels, a change in the insulator's conduction edge over the channel's valence edge was 0.68 eV off (root mean square), where 0.5 was allowed and predicting no change gives 0.70. A change of insulator was 0.69 eV off for electrons, against 0.64, and 0.87 for holes, against 0.92. Without silica, both were about twice as far off as predicting no change. Against internal photoemission, the conduction edges of insulators other than silica lay 0.5 eV too low on silicon, on average, and 0.5 eV too high on germanium. Barriers for holes were 0.7 eV too high on average, and Al₂O₃'s and HfO₂'s on silicon 0.9 to 2.3 eV too high. Nine of the alloy channels weren't compared, SiGe among them. The channel's gap, which the barrier for electrons subtracts, is unchecked, as are the density, the permittivity and the bonds.", "properties": {}}, "caveats": ["The potential feels no long-range field, and it sets where the ions near the interface end up, and so the interface's dipole. Melting eight pairs again in r²SCAN moved their mean barriers by up to 0.7 eV, and the standard errors leave that out.", "A stack has a gap if r²SCAN gives it over 0.3 eV at its one k-point. The others are averaged in, and the mean is unsound if they are the majority.", "By our own rule, a cell is partly crystallised if its cations' strongest Bragg peak is over half a perfect crystal's. Glassy ones have 0.15 to 0.4 of it, and some lie between.", "The hybrid's gaps of these glasses can miss those of real films by about 2 eV either way. Silica's is 9.9 eV against a measured 8.9 (Afanas'ev and Stesmans, 2000)."], "this_stack": {"electron_barrier_ev": 2.309, "hole_barrier_ev": 3.674, "r2scan_gap_at_one_k_point_ev": 2.263}, "mean_of_all_stacks": {"electron_barrier_ev": 2.387, "hole_barrier_ev": 3.596, "percent_with_a_gap": 80.0}, "partly_crystallised": false, "strongest_bragg_peak_of_the_cations": 0.193, "mean_atom_of_the_channel_faces": {"bonds_to_insulator_anions": 1.938, "bonds_to_insulator_cations": 0.125, "bonds_along_the_face": 0.0, "share_with_under_four_bonds": 0.062}, "largest_force_left_ev_angstrom": 0.11, "quench_ps": 13.8, "structure_from_learned_potential": {"lattice_angstrom": [[10.9, 0.0, 0.0], [0.0, 10.9, 0.0], [0.0, 0.0, 34.456]], "sites_fractional": [["Ga", 0.9607, 0.9488, 0.402], ["Ga", 0.2531, 0.2566, 0.3981], ["Ga", 0.0097, 0.54, 0.3884], ["Ga", 0.264, 0.7409, 0.393], ["Ga", 0.5114, 0.0441, 0.4011], ["Ga", 0.7463, 0.2443, 0.4016], ["Ga", 0.5627, 0.521, 0.4003], ["Ga", 0.7404, 0.7625, 0.3784], ["P", 0.125, 0.3836, 0.3588], ["P", 0.3725, 0.1316, 0.3567], ["P", 0.1277, 0.8747, 0.3589], ["P", 0.3963, 0.615, 0.3589], ["P", 0.6427, 0.3762, 0.3561], ["P", 0.8716, 0.1118, 0.3621], ["P", 0.6098, 0.9003, 0.3539], ["P", 0.8756, 0.6338, 0.3466], ["Ga", 0.9982, 0.2473, 0.3202], ["Ga", 0.2499, 0.0013, 0.3179], ["Ga", 0.0123, 0.7604, 0.3141], ["Ga", 0.2562, 0.5017, 0.3177], ["Ga", 0.5034, 0.2545, 0.3178], ["Ga", 0.7522, 0.0062, 0.316], ["Ga", 0.498, 0.7525, 0.3168], ["Ga", 0.7513, 0.4975, 0.3134], ["P", 0.125, 0.125, 0.2768], ["P", 0.375, 0.375, 0.2768], ["P", 0.125, 0.625, 0.2768], ["P", 0.375, 0.875, 0.2768], ["P", 0.625, 0.125, 0.2768], ["P", 0.875, 0.375, 0.2768], ["P", 0.625, 0.625, 0.2768], ["P", 0.875, 0.875, 0.2768], ["Ga", 0.0, 0.0, 0.2373], ["Ga", 0.25, 0.25, 0.2373], ["Ga", 0.0, 0.5, 0.2373], ["Ga", 0.25, 0.75, 0.2373], ["Ga", 0.5, 0.0, 0.2373], ["Ga", 0.75, 0.25, 0.2373], ["Ga", 0.5, 0.5, 0.2373], ["Ga", 0.75, 0.75, 0.2373], ["P", 0.125, 0.375, 0.1977], ["P", 0.375, 0.125, 0.1977], ["P", 0.125, 0.875, 0.1977], ["P", 0.375, 0.625, 0.1977], ["P", 0.625, 0.375, 0.1977], ["P", 0.875, 0.125, 0.1977], ["P", 0.625, 0.875, 0.1977], ["P", 0.875, 0.625, 0.1977], ["Ga", 0.0, 0.25, 0.1582], ["Ga", 0.25, 0.0, 0.1582], ["Ga", 0.0, 0.75, 0.1582], ["Ga", 0.25, 0.5, 0.1582], ["Ga", 0.5, 0.25, 0.1582], ["Ga", 0.75, 0.0, 0.1582], ["Ga", 0.5, 0.75, 0.1582], ["Ga", 0.75, 0.5, 0.1582], ["P", 0.125, 0.125, 0.1186], ["P", 0.375, 0.375, 0.1186], ["P", 0.125, 0.625, 0.1186], ["P", 0.375, 0.875, 0.1186], ["P", 0.625, 0.125, 0.1186], ["P", 0.875, 0.375, 0.1186], ["P", 0.625, 0.625, 0.1186], ["P", 0.875, 0.875, 0.1186], ["Ga", 0.0069, 0.9977, 0.0787], ["Ga", 0.2527, 0.2452, 0.0771], ["Ga", 0.0069, 0.4951, 0.0771], ["Ga", 0.2488, 0.7451, 0.0783], ["Ga", 0.4982, 0.0001, 0.0805], ["Ga", 0.7546, 0.2508, 0.0796], ["Ga", 0.5085, 0.497, 0.0793], ["Ga", 0.7477, 0.749, 0.0812], ["P", 0.1392, 0.3712, 0.0334], ["P", 0.3816, 0.1175, 0.039], ["P", 0.1252, 0.8703, 0.0376], ["P", 0.3792, 0.6131, 0.0397], ["P", 0.6373, 0.3763, 0.0386], ["P", 0.8857, 0.1317, 0.0405], ["P", 0.6207, 0.8709, 0.0415], ["P", 0.8669, 0.6236, 0.0433], ["Ga", 0.9876, 0.2692, 0.9954], ["Ga", 0.2636, 0.9867, 0.9985], ["Ga", 0.9748, 0.7561, 0.0043], ["Ga", 0.3173, 0.4508, 0.9964], ["Ga", 0.5247, 0.2343, 0.0023], ["Ga", 0.7473, 0.004, 0.0093], ["Ga", 0.4598, 0.7786, 0.0071], ["Ga", 0.7557, 0.5051, 0.9978], ["O", 0.0518, 0.1533, 0.7551], ["O", 0.2146, 0.3296, 0.5085], ["O", 0.1542, 0.544, 0.4827], ["O", 0.1012, 0.1406, 0.6378], ["Ga", 0.9423, 0.4799, 0.6945], ["Si", 0.4523, 0.7127, 0.7963], ["O", 0.9569, 0.1751, 0.9475], ["O", 0.4644, 0.3776, 0.7235], ["Ga", 0.7699, 0.1591, 0.9387], ["O", 0.5, 0.2599, 0.4951], ["O", 0.8885, 0.4446, 0.4983], ["O", 0.1476, 0.8115, 0.8514], ["O", 0.1421, 0.5863, 0.8168], ["O", 0.7, 0.289, 0.8412], ["O", 0.3302, 0.1727, 0.608], ["Si", 0.4164, 0.5926, 0.5579], ["O", 0.6728, 0.9216, 0.7628], ["O", 0.3256, 0.5941, 0.6923], ["Si", 0.4481, 0.0957, 0.8448], ["O", 0.7575, 0.9312, 0.6008], ["O", 0.857, 0.8799, 0.9833], ["O", 0.1253, 0.2048, 0.5665], ["Si", 0.4106, 0.0472, 0.6088], ["Si", 0.7675, 0.6293, 0.915], ["O", 0.674, 0.6476, 0.414], ["Si", 0.8084, 0.2003, 0.8261], ["O", 0.4876, 0.0147, 0.7265], ["Si", 0.8652, 0.3015, 0.4879], ["O", 0.7891, 0.5308, 0.8108], ["O", 0.1787, 0.6091, 0.6308], ["Si", 0.0768, 0.6381, 0.4575], ["O", 0.7681, 0.158, 0.6293], ["O", 0.7682, 0.0025, 0.9232], ["O", 0.0127, 0.6448, 0.9665], ["O", 0.4175, 0.3328, 0.9777], ["O", 0.6893, 0.6179, 0.8755], ["O", 0.9551, 0.9322, 0.778], ["O", 0.9195, 0.8494, 0.549], ["O", 0.9895, 0.2351, 0.5021], ["O", 0.2045, 0.4293, 0.761], ["O", 0.8695, 0.7137, 0.6136], ["O", 0.5894, 0.19, 0.4232], ["Si", 0.1248, 0.8869, 0.7025], ["O", 0.2823, 0.3795, 0.8951], ["Si", 0.6828, 0.0385, 0.624], ["O", 0.3717, 0.309, 0.4306], ["O", 0.1345, 0.1867, 0.4265], ["O", 0.8327, 0.2849, 0.7848], ["O", 0.3541, 0.8911, 0.5049], ["O", 0.7705, 0.0638, 0.8189], ["O", 0.4744, 0.8022, 0.6927], ["O", 0.37, 0.9802, 0.8597], ["Si", 0.5961, 0.434, 0.71], ["O", 0.0467, 0.7637, 0.4808], ["O", 0.0936, 0.442, 0.9313], ["Ga", 0.8035, 0.682, 0.4482], ["O", 0.1673, 0.9385, 0.7445], ["O", 0.3715, 0.7311, 0.5615], ["O", 0.1939, 0.3623, 0.6222], ["Ga", 0.8007, 0.9153, 0.7966], ["O", 0.1063, 0.4993, 0.6931], ["O", 0.3723, 0.8772, 0.9776], ["O", 0.8433, 0.611, 0.6832], ["O", 0.4921, 0.9562, 0.4446], ["O", 0.902, 0.4181, 0.9771], ["O", 0.9123, 0.3046, 0.6923], ["Si", 0.2225, 0.473, 0.5176], ["Si", 0.178, 0.6158, 0.678], ["O", 0.7867, 0.5181, 0.5606], ["O", 0.1581, 0.8186, 0.5459], ["Si", 0.8819, 0.8529, 0.5954], ["O", 0.34, 0.9581, 0.5783], ["O", 0.3705, 0.5165, 0.5962], ["O", 0.5517, 0.1376, 0.8764], ["Si", 0.5362, 0.9689, 0.7692], ["Si", 0.1238, 0.2175, 0.52], ["O", 0.5665, 0.5779, 0.6979], ["O", 0.5106, 0.378, 0.8746], ["O", 0.1314, 0.0963, 0.8889], ["Si", 0.2121, 0.6803, 0.8463], ["O", 0.9949, 0.9308, 0.6137], ["Si", 0.8021, 0.4373, 0.7757], ["Si", 0.3038, 0.8535, 0.5472], ["Si", 0.0713, 0.0166, 0.7724], ["O", 0.757, 0.2424, 0.5135], ["O", 0.8847, 0.538, 0.9107], ["O", 0.1152, 0.3431, 0.8269], ["O", 0.6749, 0.5681, 0.623], ["O", 0.9232, 0.2071, 0.8549], ["O", 0.1358, 0.643, 0.4134], ["O", 0.9853, 0.6303, 0.5371], ["Ga", 0.7936, 0.3049, 0.652], ["O", 0.6642, 0.1334, 0.9824], ["O", 0.878, 0.4496, 0.6335], ["O", 0.6965, 0.2882, 0.9177], ["Si", 0.224, 0.4952, 0.6035], ["Si", 0.8588, 0.5648, 0.5233], ["O", 0.1927, 0.9283, 0.6618], ["O", 0.452, 0.8518, 0.7821], ["O", 0.5563, 0.0694, 0.5985], ["Si", 0.5069, 0.9495, 0.6849], ["Si", 0.8172, 0.5913, 0.6373], ["O", 0.1726, 0.0939, 0.4994], ["O", 0.2149, 0.6129, 0.888], ["Si", 0.1889, 0.2194, 0.6086], ["O", 0.8453, 0.8233, 0.4175], ["O", 0.9992, 0.9654, 0.6896], ["Si", 0.6149, 0.2739, 0.879], ["O", 0.3388, 0.7651, 0.4392], ["Si", 0.9764, 0.5164, 0.9466], ["O", 0.4114, 0.9969, 0.6528], ["Si", 0.7152, 0.6495, 0.8297], ["Si", 0.3731, 0.3544, 0.8592], ["Si", 0.0669, 0.9998, 0.6477], ["O", 0.3551, 0.2149, 0.8432], ["O", 0.5726, 0.4291, 0.4443], ["O", 0.6064, 0.3671, 0.5767], ["O", 0.5626, 0.594, 0.5556], ["O", 0.3619, 0.5244, 0.5195], ["Si", 0.2263, 0.4983, 0.917], ["O", 0.0011, 0.9392, 0.9263], ["Si", 0.5045, 0.2979, 0.4497], ["Ga", 0.3403, 0.4693, 0.7378], ["O", 0.1305, 0.7382, 0.6999], ["Ga", 0.613, 0.2907, 0.531], ["O", 0.2962, 0.5467, 0.9545], ["O", 0.6545, 0.356, 0.6761], ["O", 0.3503, 0.697, 0.829], ["O", 0.7004, 0.5941, 0.956], ["Ga", 0.0836, 0.1939, 0.845], ["O", 0.0132, 0.9959, 0.4487], ["O", 0.8411, 0.2918, 0.4416], ["O", 0.1639, 0.4984, 0.5604], ["Si", 0.4544, 0.6665, 0.7074], ["O", 0.5811, 0.6554, 0.8088], ["O", 0.1672, 0.0771, 0.9654], ["O", 0.64, 0.9761, 0.6655], ["O", 0.7897, 0.7733, 0.8242], ["Ga", 0.2079, 0.9622, 0.8558], ["O", 0.9304, 0.4494, 0.7506], ["O", 0.3368, 0.4439, 0.8234], ["Si", 0.3628, 0.8979, 0.4583], ["Si", 0.0286, 0.7707, 0.529], ["O", 0.1374, 0.0546, 0.815], ["O", 0.8209, 0.7687, 0.9161], ["Si", 0.1411, 0.0674, 0.4539], ["O", 0.2571, 0.9854, 0.4394], ["O", 0.9456, 0.5812, 0.4395], ["Si", 0.6538, 0.5083, 0.5805], ["Si", 0.1936, 0.4493, 0.8073], ["O", 0.6843, 0.4407, 0.7482], ["O", 0.4157, 0.6381, 0.7543], ["Si", 0.0658, 0.073, 0.932], ["Ga", 0.9515, 0.2707, 0.7423], ["O", 0.5066, 0.073, 0.8019], ["Si", 0.8606, 0.8953, 0.935], ["O", 0.7786, 0.6623, 0.4983]]}, "structure_after_r2scan": {"lattice_angstrom": [[10.9, 0.0, 0.0], [0.0, 10.9, 0.0], [0.0, 0.0, 34.456]], "sites_fractional": [["Ga", 0.9557, 0.9487, 0.4021], ["Ga", 0.2474, 0.2556, 0.3974], ["Ga", 0.0035, 0.5373, 0.3882], ["Ga", 0.2574, 0.74, 0.3935], ["Ga", 0.5076, 0.043, 0.4014], ["Ga", 0.7411, 0.2459, 0.4011], ["Ga", 0.5566, 0.5218, 0.4001], ["Ga", 0.7372, 0.7626, 0.3778], ["P", 0.1216, 0.3833, 0.3585], ["P", 0.3694, 0.1308, 0.3566], ["P", 0.1243, 0.8754, 0.3593], ["P", 0.3917, 0.6154, 0.3592], ["P", 0.6388, 0.3769, 0.3558], ["P", 0.8676, 0.1117, 0.3623], ["P", 0.6064, 0.9012, 0.3539], ["P", 0.8728, 0.6338, 0.346], ["Ga", 0.9961, 0.2457, 0.3202], ["Ga", 0.2485, 0.0, 0.3178], ["Ga", 0.0116, 0.7598, 0.3141], ["Ga", 0.2542, 0.5012, 0.3176], ["Ga", 0.5015, 0.2528, 0.3177], ["Ga", 0.7511, 0.0051, 0.3159], ["Ga", 0.4962, 0.751, 0.3169], ["Ga", 0.7495, 0.496, 0.3132], ["P", 0.125, 0.125, 0.2768], ["P", 0.375, 0.375, 0.2768], ["P", 0.125, 0.625, 0.2768], ["P", 0.375, 0.875, 0.2768], ["P", 0.625, 0.125, 0.2768], ["P", 0.875, 0.375, 0.2768], ["P", 0.625, 0.625, 0.2768], ["P", 0.875, 0.875, 0.2768], ["Ga", 0.0, 0.0, 0.2373], ["Ga", 0.25, 0.25, 0.2373], ["Ga", 0.0, 0.5, 0.2373], ["Ga", 0.25, 0.75, 0.2373], ["Ga", 0.5, 0.0, 0.2373], ["Ga", 0.75, 0.25, 0.2373], ["Ga", 0.5, 0.5, 0.2373], ["Ga", 0.75, 0.75, 0.2373], ["P", 0.125, 0.375, 0.1977], ["P", 0.375, 0.125, 0.1977], ["P", 0.125, 0.875, 0.1977], ["P", 0.375, 0.625, 0.1977], ["P", 0.625, 0.375, 0.1977], ["P", 0.875, 0.125, 0.1977], ["P", 0.625, 0.875, 0.1977], ["P", 0.875, 0.625, 0.1977], ["Ga", 0.0, 0.25, 0.1582], ["Ga", 0.25, 0.0, 0.1582], ["Ga", 0.0, 0.75, 0.1582], ["Ga", 0.25, 0.5, 0.1582], ["Ga", 0.5, 0.25, 0.1582], ["Ga", 0.75, 0.0, 0.1582], ["Ga", 0.5, 0.75, 0.1582], ["Ga", 0.75, 0.5, 0.1582], ["P", 0.125, 0.125, 0.1186], ["P", 0.375, 0.375, 0.1186], ["P", 0.125, 0.625, 0.1186], ["P", 0.375, 0.875, 0.1186], ["P", 0.625, 0.125, 0.1186], ["P", 0.875, 0.375, 0.1186], ["P", 0.625, 0.625, 0.1186], ["P", 0.875, 0.875, 0.1186], ["Ga", 0.0061, 0.9979, 0.0788], ["Ga", 0.251, 0.2466, 0.0768], ["Ga", 0.0058, 0.4956, 0.0771], ["Ga", 0.2476, 0.7461, 0.078], ["Ga", 0.4962, 0.0011, 0.0803], ["Ga", 0.7534, 0.2514, 0.0797], ["Ga", 0.5054, 0.499, 0.0793], ["Ga", 0.7462, 0.7504, 0.0813], ["P", 0.1353, 0.372, 0.033], ["P", 0.3779, 0.1176, 0.0384], ["P", 0.1222, 0.8699, 0.0371], ["P", 0.3756, 0.6132, 0.039], ["P", 0.6333, 0.3764, 0.0393], ["P", 0.8838, 0.1313, 0.0406], ["P", 0.6178, 0.8705, 0.0413], ["P", 0.8641, 0.6231, 0.0436], ["Ga", 0.9815, 0.2695, 0.9954], ["Ga", 0.259, 0.987, 0.9977], ["Ga", 0.9702, 0.7555, 0.0041], ["Ga", 0.3119, 0.451, 0.9957], ["Ga", 0.5207, 0.2359, 0.0023], ["Ga", 0.7436, 0.0051, 0.0095], ["Ga", 0.457, 0.779, 0.0065], ["Ga", 0.7494, 0.5057, 0.9988], ["O", 0.0281, 0.1545, 0.7549], ["O", 0.2019, 0.3294, 0.5078], ["O", 0.1405, 0.5446, 0.4824], ["O", 0.0756, 0.144, 0.6371], ["Ga", 0.9174, 0.4822, 0.6939], ["Si", 0.4311, 0.7109, 0.7966], ["O", 0.9478, 0.1751, 0.9472], ["O", 0.4403, 0.3748, 0.7241], ["Ga", 0.7608, 0.1594, 0.9383], ["O", 0.4894, 0.2598, 0.4937], ["O", 0.8807, 0.445, 0.4991], ["O", 0.1256, 0.8093, 0.8516], ["O", 0.1202, 0.5842, 0.817], ["O", 0.68, 0.2856, 0.8412], ["O", 0.3083, 0.1701, 0.6098], ["Si", 0.3996, 0.5934, 0.5575], ["O", 0.6513, 0.9172, 0.7628], ["O", 0.3022, 0.5936, 0.6933], ["Si", 0.427, 0.0925, 0.8442], ["O", 0.735, 0.932, 0.5994], ["O", 0.8513, 0.8789, 0.9838], ["O", 0.1104, 0.2053, 0.5659], ["Si", 0.3891, 0.0454, 0.6093], ["Si", 0.7564, 0.6286, 0.9157], ["O", 0.6691, 0.6475, 0.4129], ["Si", 0.7889, 0.1992, 0.8257], ["O", 0.468, 0.0124, 0.7261], ["Si", 0.8563, 0.3034, 0.4872], ["O", 0.7654, 0.5309, 0.8111], ["O", 0.1613, 0.6088, 0.6304], ["Si", 0.0638, 0.638, 0.4569], ["O", 0.7454, 0.1564, 0.63], ["O", 0.7592, 0.0014, 0.924], ["O", 0.0042, 0.643, 0.9662], ["O", 0.4142, 0.3345, 0.9776], ["O", 0.6746, 0.6182, 0.8768], ["O", 0.9339, 0.9307, 0.7767], ["O", 0.9007, 0.85, 0.5481], ["O", 0.9784, 0.233, 0.5011], ["O", 0.18, 0.4281, 0.7608], ["O", 0.8465, 0.7155, 0.6127], ["O", 0.5842, 0.1904, 0.4229], ["Si", 0.1015, 0.8892, 0.7011], ["O", 0.2642, 0.3762, 0.8943], ["Si", 0.6611, 0.0369, 0.6239], ["O", 0.3675, 0.3122, 0.4286], ["O", 0.1292, 0.1878, 0.4267], ["O", 0.8135, 0.2867, 0.7852], ["O", 0.3429, 0.8918, 0.5048], ["O", 0.7515, 0.0633, 0.8176], ["O", 0.4541, 0.7988, 0.6933], ["O", 0.3478, 0.9776, 0.859], ["Si", 0.5721, 0.4304, 0.7104], ["O", 0.0287, 0.7624, 0.4801], ["O", 0.0814, 0.4379, 0.9324], ["Ga", 0.796, 0.6827, 0.4478], ["O", 0.145, 0.9411, 0.743], ["O", 0.3526, 0.7312, 0.5613], ["O", 0.1761, 0.3631, 0.622], ["Ga", 0.7804, 0.9133, 0.796], ["O", 0.0817, 0.5016, 0.6925], ["O", 0.3689, 0.8778, 0.9775], ["O", 0.8199, 0.6147, 0.6826], ["O", 0.4857, 0.955, 0.4448], ["O", 0.8928, 0.4173, 0.9779], ["O", 0.8879, 0.3064, 0.6925], ["Si", 0.2081, 0.4727, 0.5171], ["Si", 0.1557, 0.6165, 0.6775], ["O", 0.7711, 0.5206, 0.5603], ["O", 0.1414, 0.8227, 0.5443], ["Si", 0.8598, 0.8538, 0.5941], ["O", 0.3204, 0.9584, 0.578], ["O", 0.3542, 0.517, 0.5958], ["O", 0.531, 0.1333, 0.8759], ["Si", 0.5151, 0.9655, 0.7688], ["Si", 0.1121, 0.2165, 0.5194], ["O", 0.5436, 0.5742, 0.6981], ["O", 0.4914, 0.3736, 0.8738], ["O", 0.1152, 0.0957, 0.8881], ["Si", 0.1901, 0.6781, 0.8465], ["O", 0.9714, 0.933, 0.6127], ["Si", 0.7791, 0.4381, 0.7757], ["Si", 0.2876, 0.8545, 0.5464], ["Si", 0.0489, 0.0173, 0.7714], ["O", 0.746, 0.245, 0.5119], ["O", 0.8725, 0.536, 0.9111], ["O", 0.0932, 0.3415, 0.8266], ["O", 0.6527, 0.5694, 0.622], ["O", 0.903, 0.2041, 0.855], ["O", 0.1257, 0.6443, 0.4132], ["O", 0.9719, 0.6323, 0.5381], ["Ga", 0.7702, 0.3047, 0.6521], ["O", 0.6627, 0.1366, 0.9835], ["O", 0.8539, 0.4507, 0.6337], ["O", 0.6771, 0.2826, 0.9174], ["Si", 0.2077, 0.4951, 0.603], ["Si", 0.8469, 0.5653, 0.5235], ["O", 0.1685, 0.9325, 0.6605], ["O", 0.4296, 0.8492, 0.7816], ["O", 0.5342, 0.0694, 0.5992], ["Si", 0.4867, 0.9454, 0.6848], ["Si", 0.794, 0.5934, 0.6367], ["O", 0.1645, 0.0937, 0.4993], ["O", 0.1957, 0.6099, 0.888], ["Si", 0.1683, 0.22, 0.6087], ["O", 0.841, 0.8224, 0.417], ["O", 0.9749, 0.9659, 0.6885], ["Si", 0.595, 0.2689, 0.8789], ["O", 0.3316, 0.764, 0.4397], ["Si", 0.9651, 0.5147, 0.9469], ["O", 0.3901, 0.9906, 0.6528], ["Si", 0.695, 0.6501, 0.8308], ["Si", 0.3538, 0.3515, 0.8582], ["Si", 0.0417, 0.0029, 0.6467], ["O", 0.3351, 0.2122, 0.8422], ["O", 0.5692, 0.4288, 0.4439], ["O", 0.5923, 0.3676, 0.5752], ["O", 0.5456, 0.5953, 0.5545], ["O", 0.347, 0.5244, 0.5191], ["Si", 0.2118, 0.4953, 0.9169], ["O", 0.9922, 0.9381, 0.9266], ["Si", 0.4989, 0.2982, 0.4484], ["Ga", 0.3161, 0.4675, 0.7375], ["O", 0.1089, 0.7406, 0.6985], ["Ga", 0.602, 0.2909, 0.5295], ["O", 0.287, 0.5438, 0.9532], ["O", 0.6309, 0.3535, 0.6763], ["O", 0.3278, 0.6952, 0.8289], ["O", 0.6915, 0.5947, 0.9572], ["Ga", 0.0633, 0.192, 0.8446], ["O", 0.0079, 0.995, 0.4488], ["O", 0.8353, 0.2975, 0.4407], ["O", 0.1486, 0.4977, 0.5598], ["Si", 0.4328, 0.6636, 0.7081], ["O", 0.5595, 0.6565, 0.8107], ["O", 0.1596, 0.0761, 0.9646], ["O", 0.6194, 0.9709, 0.665], ["O", 0.7697, 0.7735, 0.8247], ["Ga", 0.1857, 0.9602, 0.8549], ["O", 0.9059, 0.4525, 0.7502], ["O", 0.3157, 0.4414, 0.8226], ["Si", 0.3557, 0.8978, 0.4581], ["Si", 0.0116, 0.7726, 0.5283], ["O", 0.1152, 0.0526, 0.8142], ["O", 0.8113, 0.7676, 0.9166], ["Si", 0.1352, 0.0675, 0.4535], ["O", 0.251, 0.9856, 0.4389], ["O", 0.935, 0.5785, 0.4387], ["Si", 0.637, 0.5095, 0.5792], ["Si", 0.1717, 0.4476, 0.8072], ["O", 0.6603, 0.4381, 0.7487], ["O", 0.3966, 0.634, 0.755], ["Si", 0.0556, 0.0726, 0.932], ["Ga", 0.9298, 0.2741, 0.7422], ["O", 0.4861, 0.0697, 0.8015], ["Si", 0.8519, 0.8939, 0.9355], ["O", 0.7686, 0.6621, 0.4978]]}, "definitions": "The barrier for holes is the channel's valence edge less the insulator's, and that for electrons is the insulator's conduction edge less the channel's. By our own rule, the glass's valence edge passes over one filled level for every 20 anions, which in oxides usually puts it 0.2 to 0.7 eV under the highest, and with nitrogen can put it further. Its conduction edge passes over up to as many empty levels that are spread over fewer than ten atoms.", "run_times": ["r²SCAN and HSE06 on the channel's crystal in our DFT code (8 atoms): 15 s on 16 vCPUs (AMD EPYC).", "melt, quench and vibrations of the glass with PET-MAD, 6 runs (116 atoms): 928 to 2,333 s each on 4 vCPUs (AMD EPYC, Intel Xeon).", "r²SCAN relaxation of the glass in our DFT code, 6 runs (116 atoms): 116 to 770 s each on 16 vCPUs (AMD EPYC, Intel Xeon).", "levels of the glass in our DFT code, once with HSE06 and twice with dielectric-dependent PBE0, 6 runs (116 atoms): 387 to 1,150 s each on 16 vCPUs (AMD EPYC, Intel Xeon).", "melt and quench of the insulator on the channel with PET-MAD, 10 runs (245 atoms): 624 to 1,297 s each on 16 vCPUs (AMD EPYC, Intel Xeon).", "r²SCAN relaxation of the stack in our DFT code, 10 runs (245 atoms): 139 to 278 s each on 16 vCPUs (AMD EPYC)."]}